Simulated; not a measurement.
{"formula": "SrMnSbF", "space_group": "P4/nmm", "property": "Raman spectrum", "method": {"name": "harmonic modes at Γ, from force constants by displacements in r²SCAN, and Raman tensors by perturbation theory in PBEsol, with Placzek's formula for a powder's areas at 532 nm and 300 K, off resonance", "program": "The DFT code, with our own scripts for the modes, their symmetries and their areas", "known_error": "In our tests on 11 magnets with a gap, ten of them with a U, half of 62 measured Raman lines were met within 1.2%, and nine in ten within 3.8%."}, "notes": ["Strongest means of largest area. Widths aren't calculated, and a narrow line may stand taller.", "At third order the DFT code takes a magnet only in a GGA without a U, whose gap is usually far too narrow, and the response may then be several times too large.", "Only a few kinds of bond are examined in naming a mode's motion, so it may also stretch others.", "Scattering by magnons is left out.", "The values leave out spin–orbit coupling.", "The remaining notes are on the crystal's structure and ground state.", "r²SCAN can choose the wrong magnetic order, or give one to a crystal that really has none."], "caution": "Some of these results are doubtful; see the notes after them.", "values": {"lines_allowed_by_symmetry": 8, "strongest_line_cm-1": null, "strongest_line_percent_of_area": null, "strongest_line_efficiency_1e-9_per_cm_per_sr": null, "total_efficiency_1e-9_per_cm_per_sr": null, "lines": [{"frequency_cm-1": 80, "symmetry": "Eg", "area_percent_of_strongest": null, "kinetic_energy_and_motion": "Sb 71%, Mn 18%"}, {"frequency_cm-1": 117, "symmetry": "Eg", "area_percent_of_strongest": null, "kinetic_energy_and_motion": "Sr 87%"}, {"frequency_cm-1": 128, "symmetry": "A1g", "area_percent_of_strongest": null, "kinetic_energy_and_motion": "Sb 70%, Sr 30%"}, {"frequency_cm-1": 156, "symmetry": "A1g", "area_percent_of_strongest": null, "kinetic_energy_and_motion": "Sr 70%, Sb 30%"}, {"frequency_cm-1": 163, "symmetry": "B1g", "area_percent_of_strongest": null, "kinetic_energy_and_motion": "Mn 100%"}, {"frequency_cm-1": 191, "symmetry": "Eg", "area_percent_of_strongest": null, "kinetic_energy_and_motion": "Mn 78%, Sb 22%"}, {"frequency_cm-1": 217, "symmetry": "B1g", "area_percent_of_strongest": null, "kinetic_energy_and_motion": "F 100%; stretches Sr–F"}, {"frequency_cm-1": 261, "symmetry": "Eg", "area_percent_of_strongest": null, "kinetic_energy_and_motion": "F 98%; stretches Sr–F"}], "optical_modes_by_where_symmetry_allows_them": {"Raman": "2A1g + 2B1g + 4Eg", "infrared": "3A2u + 3Eu"}, "mean_electronic_permittivity_in_PBEsol": null}, "structure": {"origin_choice": 2, "cell": {"a": 4.319, "c": 9.483}, "sites": [["Sr", "2c", 0.25, 0.25, 0.3639], ["Mn", "2a", 0.75, 0.25, 0], ["Sb", "2c", 0.25, 0.25, 0.8222], ["F", "2b", 0.75, 0.25, 0.5]], "relaxed_in": "r²SCAN", "starting_structure": "a calculated one from the Materials Project"}, "ground_state": {"method": "r²SCAN", "program": "dft", "energy_above_hull_meV_per_atom": 0, "magnetic_order": "antiferromagnetic"}, "notes_on_the_results": {"notes": ["The program's own bound on the numerical error of the Raman tensors, in PBEsol, stayed over a quarter of their largest entry on the meshes that were tried. That happens where the bands are light and the gap is narrow, and here the gap on the k-mesh is about 0.4 eV. So the lines' areas, the permittivity and any longitudinal frequency are unsettled, and nothing that rests on them counts as a value.", "By the unsettled areas, the line of largest area, at 128 cm⁻¹ and of symmetry A1g, has an efficiency of 517 × 10⁻⁹ per cm and steradian, and 36% of the area of all the lines. Together, they have 1435 × 10⁻⁹ per cm and steradian.", "The line at 156 cm⁻¹ is 75% as strong as the strongest, so the calculation's error could make them change places.", "In the vibration at 128 cm⁻¹, with the largest move of an atom taken as 0.1 Å, the first-order changes of length include +0.04 Å for Sr–F (2.52 Å long) and −0.06 Å for Mn–Sb (2.74 Å long).", "The Raman tensors hadn't settled with the k-points and the real-space grids. The DFT code bounds their error by 27% of the largest entry, and a strength goes as their square.", "With a least direct gap of only 0.67 eV in PBEsol, the Raman strengths are rough, and in our test a gap of 1.2 eV gave ZnO the wrong strongest line. They grow fast as a gap narrows, so any error in the gap shows in them, and a laser of 2.33 eV that is near the real gap, or above it, gives other strengths, by resonance.", "A separate calculation of its harmonic spectrum, by frozen waves, found no imaginary mode at its own wavevectors.", "The remaining notes are on the crystal's structure and ground state.", "Without a U, the gap in r²SCAN of a compound with moments on an open d shell can be several times too narrow."]}, "run_times": {"this_property": ["r²SCAN finite-difference Γ-point phonons with their ground state (8 atoms, 128 k-points, spin-polarised): 93 s on 16 vCPUs (AMD EPYC).", "PBEsol single point, 2 runs (8 atoms, spin-polarised): 10 s (64 k-points) and 14 s (216 k-points) on 4 vCPUs (AMD EPYC).", "PBEsol DFPT Raman tensors and χ⁽²⁾ with their ground state, 2 runs (8 atoms, 1,536-point non-uniform k-mesh for the field's response in a reduced basis, spin-polarised): 27 min (196 k-points) and 28 min (108 k-points) on 16 vCPUs (AMD EPYC).", "PBEsol single point with band energies, 2 runs (8 atoms, 216 k-points, spin-polarised): 17 s (bands at 11 k-points) and 34 s (bands at 91 k-points) on 4 vCPUs (AMD EPYC).", "Together these used 15 vCPU-hours."]}}